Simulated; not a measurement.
{"formula": "SrV2O6", "space_group": "C222", "property": "dielectric response", "method": {"name": "r²SCAN perturbation theory, at 0 K", "program": "dft"}, "notes": ["The indices and the reflectance, at normal incidence, hold well below the gap and above the vibrations, and the polarisability is by Clausius and Mossotti's relation. A single permittivity is a mean over directions, and the single index and the reflectance follow from the mean electronic permittivity. The principal indices are listed lowest first, and the birefringence is their spread.", "Tensors have x along a and y in the plane of a and b, and a Born tensor is that of the atom at its site's listed position, with a row for each direction of the field. An element's sites are numbered in the structure's order.", "The listed frequencies are harmonic, at Γ and transverse, with each degenerate set given once. Stability away from Γ wasn't calculated.", "The remaining notes are on the crystal's structure and ground state.", "In our tests on thirteen oxides of pentavalent V, the gap in r²SCAN was from 13% narrower than the measured one to 30% wider, and more often wider."], "caution": "Some of these results are doubtful; see the notes after them.", "structure": {"cell": {"a": 8.253, "b": 12.369, "c": 7.64}, "sites": [["Sr", "2a", 0, 0, 0], ["Sr", "4h", 0, 0.1708, 0.5], ["V", "4k", 0.25, 0.25, 0.9222], ["V", "8l", 0.184, 0.4298, 0.2598], ["O", "4j", 0, 0.5, 0.239], ["O", "8l", 0.0865, 0.2373, 0.8015], ["O", "8l", 0.1604, 0.0105, 0.7002], ["O", "8l", 0.1786, 0.3425, 0.4202], ["O", "8l", 0.2435, 0.3702, 0.0547]], "relaxed_in": "r²SCAN", "starting_structure": "a guess, made by putting other elements into another crystal's structure, and relaxing or resizing it with learned potentials"}, "values": {"static_permittivity": null, "electronic_permittivity": 3.65, "ionic_permittivity": null, "refractive_index": 1.91, "principal_refractive_indices": [1.868, 1.91, 1.954], "birefringence": 0.086, "reflectance_below_the_gap": 0.098, "electronic_polarisability_Å3_per_formula_unit": 14.6, "static_permittivity_tensor": null, "electronic_permittivity_tensor": [[3.82, 0, 0], [0, 3.65, 0], [0, 0, 3.49]], "born_charges_e": [{"site": "Sr1", "mean": 2.54, "tensor": [[3.33, 0, 0], [0, 2.37, 0], [0, 0, 1.93]]}, {"site": "Sr2", "mean": 3.06, "tensor": [[3.0, 0, 0.52], [0, 2.83, 0], [-0.53, 0, 3.36]]}, {"site": "V1", "mean": 3.89, "tensor": [[3.55, -0.55, 0], [0.28, 4.58, 0], [0, 0, 3.54]]}, {"site": "V2", "mean": 4.01, "tensor": [[4.61, -0.44, -0.14], [-0.93, 3.87, 0.37], [-0.31, 0.13, 3.55]]}, {"site": "O1", "mean": -2.41, "tensor": [[-4.62, 2.27, 0], [2.65, -1.99, 0], [0, 0, -0.61]]}, {"site": "O2", "mean": -1.59, "tensor": [[-2.12, -0.16, -1.03], [-0.22, -1.01, -0.19], [-1.18, -0.23, -1.63]]}, {"site": "O3", "mean": -1.68, "tensor": [[-2.4, 0.95, -0.08], [1.03, -1.55, 0.26], [-0.12, 0.26, -1.09]]}, {"site": "O4", "mean": -1.52, "tensor": [[-0.9, 0.02, -0.03], [0.01, -1.84, 0.98], [0.11, 0.88, -1.82]]}, {"site": "O5", "mean": -2.13, "tensor": [[-0.98, 0.5, 0.72], [0.35, -2.77, -2.0], [0.51, -1.67, -2.64]]}], "infrared_active_frequencies_cm-1": [12, 41, 46, 70, 71, 80, 87, 88, 98, 101, 102, 107, 122, 129, 130, 143, 143, 145, 151, 163, 177, 188, 188, 219, 245, 246, 263, 268, 271, 284, 285, 294, 295, 317, 320, 323, 344, 357, 361, 373, 393, 404, 454, 521, 522, 534, 711, 713, 844, 859, 867, 899, 917, 918, 937, 960, 963, 980, 985, 989], "permittivity_that_each_adds": null, "other_optical_frequencies_cm-1": [58, 104, 132, 159, 186, 195, 272, 292, 313, 348, 369, 380, 480, 536, 840, 948, 957, 1001], "highest_polar_longitudinal_frequency_cm-1": 1043}, "ground_state": {"method": "r²SCAN", "program": "dft", "energy_above_hull_meV_per_atom": 1, "magnetic_order": "none"}, "notes_on_the_results": {"notes": ["The static permittivity is too unsure to count as a result. A polar vibration, at 12 cm⁻¹, is too near zero to tell whether the crystal would distort, since for such a vibration a real frequency under 22 cm⁻¹ can't be told from an imaginary one. As calculated, the static permittivity would be 11.4 along a, 70.9 along b and 7.90 along c, with a mean of 30.0. The polar vibrations' mean frequency, weighted by what each adds and taken over inverse squares, is only roughly 14 cm⁻¹.", "The lowest optical vibration's kinetic energy is 61% Sr and 33% O, and the highest one's 77% O and 23% V.", "The stiffness against its softest strain is too small, or too uncertain, to tell whether the structure is mechanically stable."], "on_the_method": {"known_error": "In our tests against measurements, in r²SCAN, electronic permittivities under 5, in transition metals' compounds, were typically 10% off (4 crystals)."}}, "run_times": {"this_property": ["r²SCAN DFPT Γ-point phonons, permittivity and Born charges with their ground state (27 atoms, 3×3×3 k-mesh, further k-points of its own for the field's response): 2.6 min on 16 vCPUs (Intel Xeon)."]}}